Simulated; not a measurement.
{"formula": "Ba2CrSnO6", "space_group": "I4/mmm", "property": "Mössbauer parameters", "of": {"nucleus": "119Sn"}, "method": {"name": "r²SCAN", "program": "dft", "known_error": "In our tests its isomer shifts missed 27 measured ones by 0.12 mm/s on average, and its splittings were typically a quarter off, and too large for tin(II)."}, "notes": ["The parameters are for atoms at rest. Velocities are for the γ ray of 23.87 keV. They are calculated without the U, on the structure and in the magnetic order that r²SCAN+U gave. The splitting has the sign of eQVzz, for the excited level's tabulated quadrupole moment Q of −132 mb (Stone, IAEA, INDC(NDS)-0833, 2021).", "The hyperfine field rests on the calculated magnetic order, leaves out its orbital and dipolar parts, and isn't given as a value. At Sb in Pd₂MnSb it was 15% too large (Phys. Rev. C 13, OSTI 7362589).", "The isomer shift is against CaSnO₃ or SnO₂, from the density at the nucleus by a straight line that is fitted to the measured shifts of 27 sites. How well it ranks similar crystals hasn't been tested.", "Spin–orbit coupling is left out, which can move the gradients at and beside Sn. In our tests it moved some heavy elements' by next to nothing, and Bi's in Bi₂Se₃ by over half.", "The gradients are those of the magnetic state, whose order, uneven filling of the orbitals or slight distortion can give a site a gradient or an asymmetry that the structure's symmetry forbids.", "The remaining notes are on the crystal's structure and ground state.", "r²SCAN+U can choose the wrong magnetic order, or give one to a crystal that really has none.", "With a U, an order of the d orbitals can distort a crystal far more than it really does."], "caution": "The crystal's structure or ground state is in some doubt; see the notes after the results.", "structure": {"cell": {"a": 5.667, "c": 8.144}, "sites": [["Ba", "4d", 0, 0.5, 0.25], ["Cr", "2a", 0, 0, 0], ["Sn", "2b", 0, 0, 0.5], ["O", "4e", 0, 0, 0.2486], ["O", "8h", 0.2392, 0.2392, 0]], "relaxed_in": "r²SCAN+U (U = 1 eV on Cr)", "starting_structure": "a calculated one from the Alexandria database"}, "values": {"sites": {"Sn": {"isomer_shift_mm_per_s": 0.09, "quadrupole_splitting_mm_per_s": 0.51, "Vzz_1e21_V_per_m2": -6.16, "asymmetry": 0.02, "Vzz_axis": "along c (towards a neighbouring O)", "contact_hyperfine_field_T": null}}}, "ground_state": {"method": "r²SCAN+U", "program": "dft", "energy_above_hull_meV_per_atom": 78, "magnetic_order": "antiferromagnetic"}, "notes_on_the_results": {"notes": ["At Sn the calculation gives a contact hyperfine field of size 0.0 to 3.6 T.", "By Löwdin's projections, Sn's valence shell holds 0.75 s and 1.51 p electrons, of which the p orbital along the axis of Vzz holds 0.51 electrons, and the two across it 0.50 each on average. These counts move charge from anions to cations, so they compare only between sites with like neighbours, and to about 0.03 electron. In our tests an imbalance of under 0.2 electron followed the gradient poorly. In a few test crystals an s electron was worth about +3.6 mm/s of shift, and a p electron −0.4.", "The remaining notes are on the crystal's structure and ground state.", "The crystal's structure is within 0.1 Å of space group Fm-3m.", "The crystal's relaxation began in space group Fm-3m with 10 atoms in the primitive cell, and didn't keep that symmetry.", "The electrons with a U may settle in several states, and this is the lowest that a search found in this cell.", "In our tests on oxides of tetravalent or pentavalent Cr, so narrow a gap in r²SCAN with a U was typically a quarter of HSE06's. So it may be several times too narrow, though the only one that we could set against measurement was too wide."]}, "run_times": {"this_property": ["r²SCAN single point, 3 runs (40 atoms, spin-polarised): from 58 s (16 k-points) to 3.4 min (84 k-points) on 16 vCPUs (AMD EPYC), summing to 7.7 min.", "r²SCAN single point with electric field gradients (40 atoms, 84 k-points, spin-polarised): 2.7 min on 16 vCPUs (AMD EPYC).", "Together these used 2.8 vCPU-hours."]}}